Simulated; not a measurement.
{"formula": "Ba3CaLa2Cu6O14", "space_group": "Cmm2", "property": "altermagnetism and spin splitting", "method": {"name": "r²SCAN", "program": "The DFT code and BoltzTraP2 26.3.1", "known_error": "Its classing of a given order agreed with a second analysis for all 137 antiferromagnets in our tests, and r²SCAN overstated the largest splitting by 40% in the one metal that we set against photoemission (Yang et al., arXiv:2405.12575)."}, "notes": ["These values belong to the calculated collinear order, which may well not be the real one, and another order would have others.", "The remaining notes are on the crystal's structure and ground state.", "Without a U, r²SCAN can turn an insulating oxide or halide with moments into a metal.", "r²SCAN can give a metal moments that are too large, or that the real one lacks, and can choose the wrong order."], "values": {"is_altermagnet": true, "largest_spin_moment_within_a_sphere_μB": 0.39, "wave_type": "d", "mean_splitting_in_the_top_1_eV_of_filled_states_eV": 0.011, "mean_splitting_in_the_bottom_1_eV_of_empty_states_eV": 0.02, "largest_splitting_in_those_filled_states_eV": 0.173, "largest_spin_polarisation_of_a_current_percent": 6, "is_clearly_below_other_sorts_of_order": false, "best_other_order_less_best_altermagnet_meV_per_magnetic_atom": 1.0}, "structure": {"cell": {"a": 7.649, "b": 7.748, "c": 11.64}, "sites": [["Ba", "2a", 0, 0, 0], ["Ba", "2a", 0, 0, 0.3644], ["Ba", "2b", 0, 0.5, 0.0016], ["Ca", "2b", 0, 0.5, 0.6859], ["La", "2a", 0, 0, 0.6807], ["La", "2b", 0, 0.5, 0.3778], ["Cu", "4c", 0.25, 0.25, 0.1885], ["Cu", "4c", 0.25, 0.25, 0.5333], ["Cu", "4c", 0.25, 0.25, 0.8322], ["O", "4c", 0.25, 0.25, 0.0313], ["O", "4c", 0.25, 0.25, 0.3469], ["O", "4d", 0.2499, 0, 0.8145], ["O", "4d", 0.257, 0, 0.544], ["O", "4d", 0.2825, 0, 0.201], ["O", "4e", 0, 0.2498, 0.8131], ["O", "4e", 0, 0.2578, 0.5407]], "relaxed_in": "r²SCAN", "starting_structure": "a calculated one from the Materials Project"}, "ground_state": {"method": "r²SCAN", "program": "dft", "energy_above_hull_meV_per_atom": 21, "magnetic_order": "antiferromagnetic"}, "notes_on_the_results": {"notes": ["In the calculated order, spins are opposed in all of the Cu2–Cu3 pairs at 3.48 Å and in all of the Cu2–Cu2 pairs at 3.82 Å. An element's sites are numbered as they come in the structure. The real crystal's pattern can be another.", "It is an altermagnet, of d-wave type. No translation or inversion takes one spin's atoms to the other's, but a mirror does. So the two spins' bands are split, with a sign that changes across two surfaces through Γ. Of the orders that were searched, the best that isn't an altermagnet lies 14 meV per magnetic atom higher. That compares the best order of each sort on the structure and k-points of the search's rougher runs, and so leaves out what each gains by relaxing. An order that alternates from cell to cell is no altermagnet. For each of the 5 distinct ways to double the cell, the one that is most like this order was also run, with no atom moved from this order's own relaxed structure. The lowest of those, which alternates across the (001) planes, lies within 4 meV per magnetic atom of it, which is too close to rank. The energy that is given for the best other order counts the lowest of the doubled cells too.", "The splittings leave out spin–orbit coupling, and are between each band and the same band of the other spin at its k-point. A mean splitting is over a mesh of 251 k-points that is skewed to keep off the planes where symmetry allows no splitting. The largest splitting found in the top 1 eV of the filled states is 0.17 eV, between −0.04 and +0.13 eV from the Fermi level, at a point near k = (0.63, 0.37, 0.46). Bands are paired in order of energy, which understates a splitting where they cross. By BoltzTraP2, at 300 K and with one relaxation time for both spins, a current is polarised by up to 6%, one way along [2 3 0] and the other way along [2 −3 0]. Here k is in the reciprocal axes of the conventional cell."]}, "run_times": {"this_property": ["r²SCAN single point with band energies (26 atoms, 300 k-points, bands at 125 k-points, spin-polarised): 4.1 min on 16 vCPUs (Intel Xeon).", "BoltzTraP2, band interpolation and Boltzmann transport for one spin (26 atoms, 8 bands, 186 irreducible k-points): 2 s on 16 vCPUs (Intel Xeon).", "r²SCAN single point, 10 runs (spin-polarised): from 41 s (26 atoms, 128 k-points) to 4.9 min (52 atoms, 64 k-points) on 16 vCPUs, summing to 25 min.", "Together these used 7.7 vCPU-hours."]}}